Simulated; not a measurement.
{"formula": "Fe2Rh3Cu", "space_group": "P-3m1", "property": "relaxed structure and formation energy", "method": {"name": "r²SCAN", "program": "dft", "known_error": "On magnetic metals in our tests, it missed measured formation enthalpies by 0.08 eV per atom and volumes by 2% on average. Its competing phases and elements may have used any of our builds. Put on one zero, their energies agreed within 0.13 meV per atom in nine of ten, but about one magnetic run in fifty ended in another state."}, "notes": ["A learned potential took the relaxation's first steps, and DFT finished it. No distortion of lower symmetry was looked for, except any that an order of spins or orbitals brings, so the crystal may be unstable against one.", "The hull is built from a list of measured and predicted phases of these elements, in the same method. Most of those were relaxed by a learned potential and then loosely by DFT, which in a few left the potential's cell as it was.", "In our tests the cohesive energies of 22 transition metals missed by 0.4 eV per atom on average, and a compound carries its elements' errors in proportion.", "The states at the Fermi level are averaged over about 0.1 eV.", "A label such as Fe1 counts that element's sites, in the structure's order.", "The formation energy is relative to ferromagnetic bcc Fe, fcc Rh and fcc Cu.", "Our list of phases has no other structure of this formula, so none was compared.", "r²SCAN puts the magnetic metals Cr, Fe and Co too low in energy beside many of their compounds, so one that has been made can seem unstable, most of all where that element is among its competing phases. In our tests, the formation energies of CoSb, Co₂P, Zr₂Co, HfCo₂, FeGe, FeSi and Cr₃Si lay about 0.1 to 0.2 eV per atom above measured ones, but those of Pt's alloys with Cr or Fe (CrPt₃, FePt, FePt₃ and Fe₃Pt) lay about as far below.", "The calculation leaves out spin–orbit coupling, which is strong on Rh, and can change or remove the moments, and with them the order and any gap.", "r²SCAN can give a metal moments that are too large, or that the real one lacks, and can choose the wrong order."], "structure": {"cell": {"a": 4.207, "c": 10.305}, "sites": [["Fe", "1a", 0, 0, 0], ["Fe", "1b", 0, 0, 0.5], ["Fe", "2d", "1/3", "2/3", 0.1748], ["Rh", "2c", 0, 0, 0.2467], ["Rh", "2d", "1/3", "2/3", 0.4186], ["Rh", "2d", "1/3", "2/3", 0.9201], ["Cu", "2d", "1/3", "2/3", 0.668]], "relaxed_in": "r²SCAN", "before_relaxation": {"source": "a guess, made by putting other elements into another crystal's structure, and relaxing or resizing it with learned potentials", "space_group": "P-3m1", "cell": {"a": 4.207, "c": 10.308}, "sites": [["Fe", "1a", 0, 0, 0], ["Fe", "1b", 0, 0, 0.5], ["Fe", "2d", "1/3", "2/3", 0.1733], ["Rh", "2c", 0, 0, 0.2468], ["Rh", "2d", "1/3", "2/3", 0.4182], ["Rh", "2d", "1/3", "2/3", 0.9205], ["Cu", "2d", "1/3", "2/3", 0.668]]}}, "values": {"formation_energy_eV_per_atom": -0.166, "energy_above_hull_meV_per_atom": 17, "cohesive_energy_eV_per_atom": 5.09, "band_gap_eV": 0.0, "states_at_fermi_level_per_eV_per_atom": 0.63, "unenhanced_sommerfeld_coefficient_mJ_per_K2_per_mol_of_atoms": 1.5, "density_g_per_cm3": 10.18, "volume_Å3_per_atom": 13.16, "magnetic_order": "ferromagnetic", "kind_of_order_is_decided_in_this_method": true, "net_moment_μB_per_formula_unit": 9.42, "dimensions_of_bonding": 3, "is_polar": false, "nearest_neighbours_Å": {"Fe–Rh": 2.51, "Rh–Cu": 2.57}, "neighbours": {"Fe1": "8 Rh (2 at 2.54 and 6 at 2.56 Å) and 6 Fe at 3.02 Å", "Fe2": "8 Rh (6 at 2.57 and 2 at 2.61 Å) and 6 Cu at 2.98 Å", "Fe3": "8 Rh (1 at 2.51, 3 at 2.54 and 4 at 2.62 Å), 3 Cu at 2.92 Å and 3 Fe at 3.02 Å", "Rh1": "5 Fe (4 at 2.54 and 1 at 2.61 Å), 3 Cu at 2.58 Å and 6 Rh (3 at 2.98 and 3 at 3.01 Å)", "Rh2": "4 Fe (1 at 2.51 and 3 at 2.57 Å), 4 Cu (1 at 2.57 and 3 at 2.59 Å) and 6 Rh (3 at 2.95 and 3 at 3.01 Å)", "Rh3": "7 Fe (3 at 2.56 and 4 at 2.62 Å), 1 Cu at 2.60 Å and 6 Rh (3 at 2.93 and 3 at 2.98 Å)", "Cu": "8 Rh at 2.57 to 2.60 Å and 6 Fe (3 at 2.92 and 3 at 2.98 Å)"}, "lowest_mixture_of_other_formulas": [{"formula": "Fe3Rh4Cu", "space_group": "R-3m", "share_of_atoms": 0.889, "formation_energy_eV_per_atom": -0.207, "structure_is_by_analogy": true}, {"formula": "Cu", "share_of_atoms": 0.056}, {"formula": "Rh", "share_of_atoms": 0.056}], "energy_above_that_mixture_meV_per_atom": 17}, "notes_on_the_results": {"notes": ["The relaxed crystal is itself among the listed phases, one built by analogy with a form of Ti₂Rh₃Cu."]}, "run_times": {"relaxation_and_ground_state": ["The learned potential PET-OMat, first guess at the structure, which DFT may not use (12 atoms): 8 s on 4 vCPUs (Intel Xeon).", "r²SCAN single point, 2 runs (12 atoms): 15 s (400 k-points, light settings) and 17 s (72 k-points, spin-polarised) on 4 vCPUs (AMD EPYC).", "r²SCAN single point, 17 runs (spin-polarised): from 8 s (12 atoms, 400 k-points, light settings) to 1.9 min (48 atoms, 144 k-points, light settings) on 16 vCPUs (AMD EPYC), summing to 7.2 min.", "r²SCAN relaxation, 3 runs (12 atoms, 243 k-points, spin-polarised, 4 steps): 13 to 15 s each on 16 vCPUs (AMD EPYC), summing to 41 s.", "r²SCAN single point with band energies (12 atoms, 576 k-points, bands at 192 k-points, spin-polarised): 32 s on 16 vCPUs (AMD EPYC).", "Together these used 2.3 vCPU-hours."]}}